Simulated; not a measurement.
{"title": "A matched pair for the selective deposition of Mo: MoO₂Cl₂, with Si(nPr)(OMe)₃ as the inhibitor, on W(110) and on HfO₂", "precursor": "MoO₂Cl₂ [dichlorodioxomolybdenum]", "inhibitor": "Si(nPr)(OMe)₃ [trimethoxy(propyl)silane]", "co-reactant": "H₂ [hydrogen]", "series": ["Selective deposition: MoO₂Cl₂ [dichlorodioxomolybdenum], after Si(nPr)(OMe)₃ [trimethoxy(propyl)silane], on two surfaces. The first is each member in turn, and the second is amorphous HfO₂ with 6.7 OH per nm²", "Selective deposition: MoO₂Cl₂ [dichlorodioxomolybdenum], after each inhibitor, on two surfaces. The first is bare W(110), and the second is amorphous HfO₂ with 6.7 OH per nm²"], "method": "Plane-wave PAW DFT, on periodic slabs. Learned potentials quenched any glass and proposed the poses and paths, and r²SCAN+rVV10 refined the lowest, so it gives the structures, bond lengths and charges. The other functionals' energies are single points on those structures, with hybrids only where the slab has a gap. A lower pose or path may exist, and only a few sorts of first reaction were searched. On a layer those were up to three sorts at what is left of the surface, and one attack on the inhibitor.", "known_errors": "Such calculations failed our test of whether they predict a measured selectivity. A kinetic rule, which we fixed beforehand, turned their energies into a call of growth on one surface, on the other, or with no selectivity. It was right for 22 of 50 published cases (44%), where always saying “no selectivity” is right for 25. Of the 25 selective cases it got 6 and had 3 backwards, and it called 9 of the other 25 selective. Where all the functionals agreed it was right for 19 of 38. On 24 further cases it got 11, as does that same guess. This tests the slabs, the energies and that rule together, and says nothing of any one energy's accuracy. The simpler comparisons of rates that are given here weren't tested themselves, and neither they nor the methods' agreement should be read as a forecast of whether or where a film grows. Each surface is one small, ideal patch, which is taken to stay as it is. A rate is that of the most reactive site that was found, however scarce, so a face with few such sites can seem as reactive as one with many. Steps, grain boundaries, dirt, later reactions, the precursor's decomposition in the gas and the growth of nuclei are left out, so a ratio of first steps' rates isn't a film's selectivity. This method's transition states missed our check against measurements: r²SCAN+rVV10 put 18 of 19, mostly of small molecules on silicon and metals, lower against the gas than experiments do, and was off by 0.38 eV on average (76% of their mean size, or 3.7 decades in a rate at 250 °C), and rev-vdW-DF2 by 0.30 eV (59%). A second check judged r²SCAN+rVV10's mean errors by pass marks that we fixed beforehand. Its measurements are mostly of small molecules, and its desorptions mostly of weakly bound ones, near 200 K. The 55 free-energy barriers to desorption from metals were 22% off, mostly too high, which passes, but is no better than guessing one value for all (rev-vdW-DF2 was 30% off, mostly too low, and misses). Without Au and Ag r²SCAN+rVV10's error is 32%, which would miss. The 31 on bare oxides and graphite were 18% off, which passes (rev-vdW-DF2 was 29% off, and misses). The 20 prefactors of desorption were 1.5 decades off, mostly too high, which only just passes, but is no better than guessing one value for all. The 16 free-energy barriers to a first reaction on metals were 26% off, mostly too low, which misses (rev-vdW-DF2 was 26% off, mostly too low, and misses). The 14 free-energy barriers to a layer's decomposition on metals were 51% off, mostly too high, which misses, and is no better than guessing one value for all (rev-vdW-DF2 was 50% off, and misses). The worst was four times too high, in a perfect layer that left its fragments no free site, and 3 more layers gave no value. The 10 chances that a precursor reacts at a collision were 4.2 decades off, too high in 8, which misses, and is no better than guessing one value for all (rev-vdW-DF2 was 4.0 decades off, too high in 8, and misses). About half of those references are our estimates from the dose that saturates a face, whereas the calculation is for its best site. The 12 chances that H₂ or CH₄ reacts at a collision with a metal were 1.6 decades off, too high in 12, which passes (rev-vdW-DF2 was 1.0 decades off, too high in 10, and passes). The 43 full layers' densities were 27% off, which misses. On metals the outcome was right for 42 of 43 molecules that react on heating, and 18 of 27 that leave whole, which misses. Another 5 of its slowest cases hadn't ended. No rate was checked for a precursor of Mo, Ru or Hf, on a native oxide, or for any precursor on a layer.", "definitions": "Energies are electronic ones, in eV, with no zero-point term. A binding energy, a top and a reaction energy count from the surface and the molecule apart, and are negative where they lie lower. A reaction's top is its highest saddle, or what stands in for one, and its products may lie higher still. Its barrier is that top above the whole molecule's bound state, as it's given. No barrier was searched between that state and the gas or a path's start, so the desorption barrier is taken as the binding's size. A reaction's values are those of the site where its path was followed, and its product may lie lower at another. A table of the fastest reaction's rates takes each method's own fastest at each temperature. But on a layer each reaction's way in from the gas was followed too, and gives the top where it's the harder step. A layer's loss counts from the intact layer, with any co-reactant apart. It's that of one of the better-held molecules, so a weaker one may go sooner, and the last ones later. A method that has no value for it is given r²SCAN+rVV10's in the fates. Those and the uptakes are a freshly dosed layer's, before any co-reactant. A star marks what is bound to the surface, and ·H a molecule or ligand that has taken up a hydrogen.", "rates": {"about": "Rates are by transition-state theory, from each named method's energies on r²SCAN+rVV10's structures, with a value for each temperature. The spread is the range of the methods' logarithms. rev-vdW-DF2 and optB88-vdW are close kin, so their agreement shows little. Gases are ideal, with their translation, rigid rotation, symmetry number and spin. Calculated vibrations are r²SCAN+rVV10's harmonic ones, of the whole molecule and of the surface's light atoms that it engages. A small imaginary one counts as real, and any under 50 cm⁻¹ is raised to that. Vibrations from the clean face are r²SCAN+rVV10's harmonic ones for the same sort of state without the inhibitor, so they leave out any entropy that crowding takes. Estimated vibrations come from a rule of ours, which turns a gas's rigid motions into soft vibrations and is fitted to calculated ones, so their prefactors are only typical ones. On 919 calculated states, most of them outside that fit, it misses the free energy's thermal part by 12% on average (about 13-fold in a rate at 280 °C), and by far more with bulky ligands, so it's shifted to match a like calculated state where there is one. Every site is taken to cover 0.2 nm², to match the calculated one, to ignore its neighbours and to trap each molecule that strikes it while it's empty. Desorption follows from that by detailed balance. “At once” marks a constant over kT/h, about 10¹³ s⁻¹, where this theory fails and no spread is given. A reaction's rate is how fast an unreacted site is converted for good, if that were its only reaction. A product can fall back until its by-product leaves, or until a further step uses it up, which is assumed to take a second. Only the time that a site spends unreacted is counted, so a rate can exceed that step's. A reaction with no barrier, whose product lies below the bound molecule, is taken straight from the gas, with no wait as that molecule, so its rate is an upper limit. A layer's group that leaves as a molecule counts as lost only once it's in the gas. An H atom that splits off an arriving molecule on a metal is assumed not to return. The rate includes the wait for a molecule, so it can't exceed the collisions, and methods that all reach that limit may still differ on the barrier. Tunnelling, other conformers and a weakly bound molecule's free gliding are left out, so the spread isn't the whole error. These are single steps on an ideal face, and not rates of growth.", "celsius": [250, 400, 550], "pressures_Pa": {"precursor": 10, "inhibitor": 100, "co-reactant": 100}}, "surfaces": {"W(110)": {"is": "bare W(110)", "work_function_eV": {"r²SCAN+rVV10": 4.99}}, "HfO₂": {"is": "amorphous HfO₂ with 6.7 OH per nm²", "note": "This is one patch of 1.2 nm² of one glass, whose sites differ from each other and from other patches'.", "slab's_band_edges_from_the_vacuum_eV": {"r²SCAN+rVV10": {"highest_filled": -5.69, "lowest_empty": -1.4}, "HSE06-D3(BJ)": {"highest_filled": -6.39, "lowest_empty": -1.07}}}}, "precursor_on_the_clean_surfaces": {"W(110)": {"doubts": ["Some of these results are doubtful; see the notes after them."], "whole_molecule": {"held_by": "3 bonds between its Mo and the face's W, 2 bonds between its O and the face's W and 4 bonds between its Cl and the face's W", "shortest_distances_Å": {"its Mo to the face's W": 2.45, "its O to the face's W": 1.96, "its Cl to the face's W": 2.56}, "its_most_stretched_bond": "Mo–Cl, by 20%", "bader_charge_of_the_bound_molecule_e": -2.01, "binding_energy_eV": {"r²SCAN+rVV10": -5.16, "optB88-vdW": -4.55}, "vibrations": "calculated", "desorption": {"log10_prefactor_per_second_at_400_C": 17.7, "log10_rate_constant_per_second": {"r²SCAN+rVV10": [-30.8, -20.0, -13.1], "rev-vdW-DF2": [-25.4, -15.7, -9.7], "optB88-vdW": [-24.9, -15.4, -9.3], "spread": [5.9, 3.8]}}}, "fastest_reaction_by_r²SCAN+rVV10_at_400_C": {"equation": "MoO₂Cl₂ → MoO₂Cl* + Cl*", "doubts": ["Some of these results are doubtful; see the notes after them."], "sort": "scission of its Mo–Cl bond", "bader_charge_of_the_gas's_atoms_at_its_end_e": -1.77, "reaction_energy_eV": {"r²SCAN+rVV10": -5.53, "rev-vdW-DF2": -4.95, "optB88-vdW": -4.9, "spread": "0.63 eV (11%)"}, "vibrations": "calculated", "notes_on_the_results": {"doubts": ["No barrier was found on the path to its product, so its rate is an upper limit.", "Its reaction energy is that of a lower form of the product, to which no way was calculated."]}}, "other_reactions": [{"doubts": ["Some of these results are doubtful; see the notes after them."], "r²SCAN+rVV10": {"reaction_energy_eV": -6.31}, "notes_on_the_results": {"doubts": ["Another proposed path, which might be lower, came to nothing in DFT.", "One of its bonds parts where no saddle was located, so its saddle is that of another stage.", "Bonds other than its own changed too, and the energies include that.", "Its reaction energy is that of a lower form of the product, to which no way was calculated."]}}], "notes_on_the_results": {"doubts": ["The bound molecule has a bond far longer than in the gas (Mo–Cl, by 20%), so it's only loosely called whole."]}}, "HfO₂": {"doubts": ["Some of these results are doubtful; see the notes after them."], "whole_molecule": {"held_by": "2 bonds between its Mo and the face's O, 1 bond between its O and the face's Hf, 1 hydrogen bond between its Cl and the face's H and 1 hydrogen bond between its O and the face's H", "shortest_distances_Å": {"its Mo to the face's O": 2.07, "its O to the face's Hf": 2.21, "its Cl to the face's H": 2.14}, "its_most_stretched_bond": "Mo–Cl, by 9%", "bader_charge_of_the_bound_molecule_e": -0.22, "binding_energy_eV": {"r²SCAN+rVV10": -1.92, "rev-vdW-DF2": -1.5, "optB88-vdW": -1.7, "HSE06-D3(BJ)": -1.88, "ωB97M-V": -1.86, "spread": "0.42 eV (22%)"}, "vibrations": "calculated", "desorption": {"log10_prefactor_per_second_at_400_C": 18.1, "log10_rate_constant_per_second": {"r²SCAN+rVV10": [0.8, 4.7, 7.1], "rev-vdW-DF2": [4.8, 7.8, 9.7], "optB88-vdW": [3.0, 6.4, 8.5], "HSE06-D3(BJ)": [1.3, 5.0, 7.4], "ωB97M-V": [1.4, 5.1, 7.5], "spread": [4.0, 3.1, 2.6]}}}, "fastest_reaction_by_r²SCAN+rVV10_at_400_C": {"equation": "O–H* + MoO₂Cl₂ → O–MoO₂Cl* + HCl", "doubts": ["Some of these results are doubtful; see the notes after them."], "sort": "exchange of its Cl with the face's O–H", "lengths_at_its_top_Å": {"O–H, parting": 1.37, "H–Cl, forming": 1.44, "Mo–O, forming": 1.89}, "reaction_energy_with_the_by_product_in_the_gas_eV": {"r²SCAN+rVV10": -1.02, "rev-vdW-DF2": -0.77, "optB88-vdW": -0.89, "HSE06-D3(BJ)": -1.1, "ωB97M-V": -1.01, "spread": "0.33 eV (32%)"}, "the_same_with_the_product_settled_to_a_lower_form_which_the_rates_do_not_use_eV": {"r²SCAN+rVV10": -1.22, "rev-vdW-DF2": -0.93, "optB88-vdW": -1.05, "HSE06-D3(BJ)": -1.31, "ωB97M-V": -1.21, "spread": "0.38 eV (31%)"}, "desorption_barrier_of_the_by_product_eV": {"r²SCAN+rVV10": 0.36, "rev-vdW-DF2": 0.33, "optB88-vdW": 0.36, "HSE06-D3(BJ)": 0.38, "ωB97M-V": 0.28, "spread": "0.10 eV (28%)"}, "vibrations": "calculated", "log10_prefactor_per_second_at_400_C": 12.4, "notes_on_the_results": {"doubts": ["An approximate top stands in for its transition state, so its rate is rough.", "Its top is a saddle that a separate search of ours found, and wasn't converged again here."]}}, "other_reactions": [{"equation": "MoO₂Cl₂ → MoO₂Cl* + Cl*", "doubts": ["Some of these results are doubtful; see the notes after them."], "r²SCAN+rVV10": {"reaction_energy_eV": -1.87}, "notes_on_the_results": {"doubts": ["At 400 °C its product mostly falls back.", "One of its bonds parts where no saddle was located, so its saddle is that of another stage.", "Its saddle is very loose, or another motion's."]}}, {"equation": "O–H* + MoO₂Cl₂ → O–MoOCl₂(OH)*", "doubts": ["Some of these results are doubtful; see the notes after them."], "r²SCAN+rVV10": {"reaction_energy_eV": -1.96}, "notes_on_the_results": {"doubts": ["At 400 °C its product mostly falls back.", "Its reaction energy is that of a lower form of the product, to which no way was calculated."]}}], "notes_on_the_results": {"doubts": ["D3's coefficients for Mo switch near these structures, by a step of about 0.09 eV for each such atom, so HSE06-D3(BJ)'s values are less sure."]}}}, "inhibitor_on_the_clean_surfaces": {"W(110)": {"doubts": ["Some of these results are doubtful; see the notes after them."], "whole_molecule": {"held_by": "2 bonds between its Si and the face's W and 4 bonds between its O and the face's W", "shortest_distances_Å": {"its Si to the face's W": 2.61, "its O to the face's W": 2.15}, "its_most_stretched_bond": "Si–O, by 26%", "bader_charge_of_the_bound_molecule_e": -0.95, "binding_energy_eV": {"r²SCAN+rVV10": -2.41, "rev-vdW-DF2": -2.03, "optB88-vdW": -2.0, "spread": "0.41 eV (17%)"}, "vibrations": "calculated", "desorption": {"log10_prefactor_per_second_at_400_C": 21.5, "log10_rate_constant_per_second": {"r²SCAN+rVV10": [-1.0, 4.0, 7.2], "rev-vdW-DF2": [2.7, 6.9, 9.6], "optB88-vdW": [3.0, 7.2, 9.7], "spread": [4.0, 3.2, 2.5]}}}, "fastest_reaction_by_r²SCAN+rVV10_at_400_C": {"equation": "Si(nPr)(OMe)₃ → C₆H₁₅O₃Si* + H*, by C–H scission", "doubts": ["Some of these results are doubtful; see the notes after them."], "sort": "scission of one of its C–H bonds", "lengths_at_its_top_Å": {"C–H, parting": 1.46}, "bader_charge_of_the_gas's_atoms_at_its_end_e": -1.93, "reaction_energy_eV": {"r²SCAN+rVV10": -3.48, "rev-vdW-DF2": -2.91, "optB88-vdW": -2.77, "spread": "0.71 eV (20%)"}, "vibrations": "calculated and estimated", "log10_prefactor_per_second_at_400_C": 13.6, "notes_on_the_results": {"doubts": ["In its product's settled form a further bond (Si–O) is 53% longer than in the gas, and so has all but parted.", "Its reaction energy is that of a lower form of the product, to which no way was calculated."]}}, "other_reactions": [{"equation": "Si(nPr)(OMe)₃ → Si(nPr)(OMe)₂* + OMe*", "doubts": ["Some of these results are doubtful; see the notes after them."], "r²SCAN+rVV10": {"reaction_energy_eV": -3.14}, "notes_on_the_results": {"doubts": ["Its reaction energy is that of a lower form of the product, to which no way was calculated."]}}], "notes_on_the_results": {"doubts": ["The bound molecule has a bond far longer than in the gas (Si–O, by 26%), so it's only loosely called whole."]}}, "HfO₂": {"whole_molecule": {"held_by": "1 bond between its O and the face's Hf and 1 hydrogen bond between its O and the face's H", "shortest_distances_Å": {"its O to the face's Hf": 2.37, "its O to the face's H": 1.99}, "bader_charge_of_the_bound_molecule_e": 0.01, "binding_energy_eV": {"r²SCAN+rVV10": -1.54, "rev-vdW-DF2": -1.2, "optB88-vdW": -1.58, "HSE06-D3(BJ)": -1.63, "ωB97M-V": -1.67, "spread": "0.47 eV (31%)"}, "vibrations": "calculated", "desorption": {"log10_prefactor_per_second_at_400_C": 20.4, "log10_rate_constant_per_second": {"r²SCAN+rVV10": [7.0, 10.0, 11.9], "rev-vdW-DF2": [10.3, 12.6, "at once"], "optB88-vdW": [6.7, 9.8, 11.7], "HSE06-D3(BJ)": [6.2, 9.4, 11.4], "ωB97M-V": [5.7, 9.1, 11.1], "spread": [3.5, null]}}}, "fastest_reaction_by_r²SCAN+rVV10_at_400_C": {"equation": "O–H* + Si(nPr)(OMe)₃ → O–Si(nPr)(OMe)₂* + MeOH", "sort": "exchange of its OMe with the face's O–H", "lengths_at_its_top_Å": {"O–H, parting": 1.24, "Si–O, parting": 1.88, "H–O, forming": 1.19, "Si–O, forming": 1.64}, "reaction_energy_with_the_by_product_in_the_gas_eV": {"r²SCAN+rVV10": -0.8, "rev-vdW-DF2": -0.69, "optB88-vdW": -0.84, "HSE06-D3(BJ)": -0.94, "ωB97M-V": -0.83, "spread": "0.25 eV (31%)"}, "the_same_with_the_product_settled_to_a_lower_form_which_the_rates_do_not_use_eV": {"r²SCAN+rVV10": -1.09, "rev-vdW-DF2": -0.87, "optB88-vdW": -1.13, "HSE06-D3(BJ)": -1.22, "ωB97M-V": -1.2, "spread": "0.35 eV (32%)"}, "desorption_barrier_of_the_by_product_eV": {"r²SCAN+rVV10": 1.14, "rev-vdW-DF2": 1.02, "optB88-vdW": 1.12, "HSE06-D3(BJ)": 1.05, "ωB97M-V": 1.12, "spread": "0.12 eV (11%)"}, "vibrations": "calculated", "log10_prefactor_per_second_at_400_C": 10.8}, "other_reactions": [{"equation": "Si(nPr)(OMe)₃ → Si(nPr)(OMe)₂* + OMe*, with further changes of bonds", "r²SCAN+rVV10": {"reaction_energy_eV": -1.93}, "notes_on_the_results": {"doubts": ["At 400 °C its product mostly falls back.", "Bonds other than its own changed too, and the energies include that.", "A path with a saddle 0.19 eV lower was passed over, for its poorer product or its other stages."]}}]}}, "inhibitor_layers": {"W(110)": {"form": "a layer of SiC₅H₁₃O₂ and CH₂O from Si(nPr)(OMe)₃, held by Si–W and O–W bonds (Si(nPr)(OMe)₃ → SiC₅H₁₃O₂* + CH₂O* + ½ H₂)", "doubts": ["Some of these results are doubtful; see the notes after them."], "molecules_in_the_cell": 3, "molecules_per_nm2": 2.0, "height_Å": 6.3, "bonds_to_the_face_of_its_largest_fragment": {"Si–W": {"for_each_molecule": 1.0, "mean_Å": 2.51}, "O–W": {"for_each_molecule": 2.0, "mean_Å": 2.21}}, "share_of_the_face_hidden_from_above": 0.98, "widest_opening_from_above_Å": 0.8, "widest_opening_with_one_missing_Å": 5.0, "energy_of_adding_the_first_eV": {"r²SCAN+rVV10": -2.94, "rev-vdW-DF2": -2.58, "optB88-vdW": -2.53, "spread": "0.41 eV (14%)"}, "loss_by_heat": {"equation": "C₅H₁₃O₂Si* → C₃H₇* + C₂H₆O₂Si*", "doubts": ["Some of these results are doubtful; see the notes after them."], "reaction_energy_eV": {"r²SCAN+rVV10": 1.3, "optB88-vdW": 1.33}, "vibrations": "estimated", "notes_on_the_results": {"doubts": ["By r²SCAN+rVV10 at 400 °C its product mostly falls back, so its rate of crossing is an upper limit on its decomposing by this path.", "A stretch of its way has no located saddle, and a higher one may lie there.", "Its top has no imaginary vibration among the atoms that were moved, so it's very flat, or needs more of the face to move.", "In C₅H₁₃O₂Si* → C₃H₇* + C₂H₆O₂Si* nothing was followed to the gas. Its products lie where the path ended, which may be far above their lowest places. So the molecule may decompose nearly as fast as it crosses that top.", "Its molecules also rest on the face by a fully bonded N, O or S. Scissions at that atom weren't searched, so the layer may go far sooner than this."]}}, "notes_on_the_results": {"doubts": ["The program warned of the cell with 4 molecules (density in vacuum)."]}}, "HfO₂": {"form": "a layer of SiC₅H₁₃O₂ from Si(nPr)(OMe)₃, held by Si–O bonds, in place of some of the face's H (Si(nPr)(OMe)₃ + H* → SiC₅H₁₃O₂* + CH₄O)", "molecules_in_the_cell": 3, "molecules_per_nm2": 2.5, "bonds_to_the_face": {"Si–O": {"for_each_molecule": 1.0, "mean_Å": 1.61}, "O–Hf": {"for_each_molecule": 0.7, "mean_Å": 2.52}}, "hydrogen_bonds": {"the face's O–H to its O": {"for_each_molecule": 0.7, "mean_Å": 1.82}}, "share_of_the_face_hidden_from_above": 0.96, "widest_opening_from_above_Å": 1.4, "widest_opening_with_one_missing_Å": 4.1, "face's_protons_left_in_the_cell": {"O–H": 5}, "energy_of_adding_the_first_eV": {"r²SCAN+rVV10": -1.0, "rev-vdW-DF2": -0.85, "optB88-vdW": -1.1, "HSE06-D3(BJ)": -1.19, "ωB97M-V": -1.07, "spread": "0.34 eV (34%)"}, "loss_by_heat": {"equation": "C₅H₁₃O₃Si* + H* → C₅H₁₄O₃Si", "doubts": ["Some of these results are doubtful; see the notes after them."], "reaction_energy_with_the_by_product_in_the_gas_eV": {"r²SCAN+rVV10": 2.25, "rev-vdW-DF2": 1.91, "optB88-vdW": 2.3, "HSE06-D3(BJ)": 2.2, "ωB97M-V": 2.36, "spread": "0.45 eV (20%)"}, "vibrations": "calculated", "notes_on_the_results": {"doubts": ["A stretch of its way has no located saddle, and a higher one may lie there.", "The layer is crowded, in that its weakest molecule gains 0.5 eV less than a lone one in r²SCAN+rVV10. Any one molecule's loss can relieve that, so a fast loss may only thin the layer."]}}, "loss_by_H₂": {"equation": "C₅H₁₃O₃Si* + H₂ → C₅H₁₄O₃Si + H*", "doubts": ["Its top is the highest structure on the lowest way through all that DFT's search calculated, and may be no true saddle.", "Some of these results are doubtful; see the notes after them."], "reaction_energy_with_the_by_product_in_the_gas_eV": {"r²SCAN+rVV10": 2.75, "rev-vdW-DF2": 2.48, "optB88-vdW": 2.9, "HSE06-D3(BJ)": 2.59, "ωB97M-V": 2.76, "spread": "0.42 eV (15%)"}, "vibrations": "calculated and estimated", "log10_rate_per_molecule_per_second": {"r²SCAN+rVV10": [-14.3, -8.8, -6.2], "rev-vdW-DF2": [-12.3, -8.6, -6.3], "optB88-vdW": [-15.7, -9.7, -6.7], "HSE06-D3(BJ)": [-12.8, -8.1, -5.9], "ωB97M-V": [-14.5, -9.4, -6.9], "spread": [3.4, 1.6, 1.0]}, "notes_on_the_results": {"doubts": ["An approximate top stands in for its transition state, so its rate is rough.", "Its top has no imaginary vibration among the atoms that were moved, so it's very flat, or needs more of the face to move.", "The layer is crowded, in that its weakest molecule gains 0.5 eV less than a lone one in r²SCAN+rVV10. Any one molecule's loss can relieve that, so a fast loss may only thin the layer."]}}}}, "precursor_on_a_full_layer": {"W(110)": {"note": "These take the layer as given, though r²SCAN+rVV10 doesn't show it to stay at 400 or 550 °C.", "cell": "1.48 nm², with 159 atoms in the slab and its layer, 2×2 k-points and a cutoff of 540 eV", "doubts": ["Some of these results are doubtful; see the notes after them."], "not_searched": ["No further reaction was searched, since in the learned potential the precursor reacts freely with the face itself."], "whole_molecule": {"held_by": "the charge that it has traded with the surface, with no bond or hydrogen bond, going by distances", "shortest_distances_Å": {"its Mo to an inhibitor's H": 3.06}, "height_of_its_Mo_above_the_undisturbed_layer's_highest_heavy_atom_Å": -0.9, "bader_charge_of_the_bound_molecule_e": -0.7, "binding_energy_eV": {"r²SCAN+rVV10": -1.24, "rev-vdW-DF2": -1.04, "optB88-vdW": -1.3, "spread": "0.26 eV (21%)"}, "vibrations": "estimated", "desorption": {"log10_prefactor_per_second_at_400_C": 16.4, "log10_rate_constant_per_second": {"r²SCAN+rVV10": [5.9, 8.2, 9.7], "rev-vdW-DF2": [7.7, 9.7, 10.9], "optB88-vdW": [5.2, 7.8, 9.3], "spread": [2.5, 1.9, 1.6]}}}, "fastest_reaction_by_r²SCAN+rVV10_at_400_C": {"equation": "MoO₂Cl₂ → MoO₂Cl* + Cl*", "doubts": ["Some of these results are doubtful; see the notes after them."], "sort": "scission of its Mo–Cl bond", "vibrations": "from the clean face and estimated", "notes_on_the_results": {"doubts": ["No barrier was found on the path to its product. By r²SCAN+rVV10 at 400 °C its product mostly falls back, so its rate rests on the assumed further step, and would be higher if that is quicker.", "That nothing hinders its way from the gas is the learned potential's finding alone.", "The search moved inhibitors by up to 2.5 Å across the face, and the energies include that. No barrier to those moves was calculated, so the layer may block more than this shows."]}}, "notes_on_the_results": {"doubts": ["The bound precursor is partly or wholly an ion, with no bond to the face or the layer. Such ions repel, so this binding holds only for about one to a cell, and doesn't show that they would fill the sites. No hybrid checked that transfer of charge, which semilocal functionals tend to overstate.", "The search met a form of the layer that lies 0.20 eV below the one that it was given, and its energies count from that."]}}, "HfO₂": {"note": "These take the layer as given, though r²SCAN+rVV10 doesn't show it to stay at 250 or 400 or 550 °C.", "doubts": ["Some of these results are doubtful; see the notes after them."], "not_searched": ["The clean face's reaction O–H* + MoO₂Cl₂ → O–MoOCl₂(OH)* wasn't searched here."], "whole_molecule": {"held_by": "no bond or hydrogen bond, going by distances", "shortest_distances_Å": {"its Mo to an inhibitor's H": 2.92}, "height_of_its_Mo_above_the_undisturbed_layer's_highest_heavy_atom_Å": 0.9, "bader_charge_of_the_bound_molecule_e": -0.02, "binding_energy_eV": {"r²SCAN+rVV10": -0.39, "rev-vdW-DF2": -0.34, "optB88-vdW": -0.52, "HSE06-D3(BJ)": -0.49, "spread": "0.18 eV (46%)"}, "vibrations": "estimated", "desorption": {"log10_rate_constant_per_second": {"r²SCAN+rVV10": ["at once", "at once", "at once"], "rev-vdW-DF2": ["at once", "at once", "at once"], "optB88-vdW": [12.8, "at once", "at once"], "HSE06-D3(BJ)": ["at once", "at once", "at once"]}}}, "other_reactions": [{"equation": "O–[C₅H₁₃O₂Si]* + MoO₂Cl₂ → O–MoOCl₂(O[C₅H₁₃O₂Si])*, where the inhibitor's group is in square brackets", "doubts": ["Some of these results are doubtful; see the notes after them."], "notes_on_the_results": {"doubts": ["At 400 °C its product mostly falls back.", "Its saddle wasn't followed down to the reactants and the products.", "Other bonds changed too, or an inhibitor was pushed up, and the energies include that."]}}], "notes_on_the_results": {"doubts": ["D3's coefficients for Mo switch near these structures, by a step of about 0.14 eV for each such atom, so HSE06-D3(BJ)'s values are less sure."]}}}, "precursor_on_a_layer_with_one_molecule_missing": {"W(110)": {"note": "These take the layer as given, though r²SCAN+rVV10 doesn't show it to stay at 400 or 550 °C.", "cell": "1.48 nm², with 134 atoms in the slab and its layer, 2×2 k-points and a cutoff of 540 eV", "not_searched": ["No further reaction was searched, since in the learned potential the precursor reacts freely with the face itself."], "whole_molecule": "No adsorbed state in which it stays whole is given.", "other_reactions": [{"equation": "MoO₂Cl₂ → its products* (Mo–Cl parted)", "doubts": ["Some of these results are doubtful; see the notes after them."], "r²SCAN+rVV10": {"reaction_energy_eV": -5.36}, "notes_on_the_results": {"doubts": ["No barrier was found.", "That nothing hinders its way from the gas is the learned potential's finding alone.", "The search met a form of the layer that lies 0.20 eV below the one that it was given, and its energies count from that."]}}], "notes_on_the_results": {"doubts": ["No sound bound state of the whole precursor was found, but a pose reacted as DFT relaxed it."]}}, "HfO₂": {"note": "These take the layer as given, though r²SCAN+rVV10 doesn't show it to stay at 250 or 400 or 550 °C.", "doubts": ["Some of these results are doubtful; see the notes after them."], "not_searched": ["The clean face's reaction O–H* + MoO₂Cl₂ → O–MoOCl₂(OH)* wasn't searched here."], "whole_molecule": {"held_by": "bonding of its Mo to the face's O, bonding of its O to the face's Hf and hydrogen bonding of its Cl to the face's H", "shortest_distances_Å": {"its Cl to the face's H": 2.51, "its O to the face's Hf": 2.29, "its Mo to the face's O": 2.01}, "height_of_its_Mo_above_the_undisturbed_layer's_highest_heavy_atom_Å": -2.4, "bader_charge_of_the_bound_molecule_e": -0.24, "binding_energy_eV": {"r²SCAN+rVV10": -1.52, "rev-vdW-DF2": -1.27, "optB88-vdW": -1.56, "HSE06-D3(BJ)": -1.64, "ωB97M-V": -1.52, "spread": "0.37 eV (24%)"}, "vibrations": "estimated", "desorption": {"log10_prefactor_per_second_at_400_C": 17.2, "log10_rate_constant_per_second": {"r²SCAN+rVV10": [2.5, 5.8, 7.9], "rev-vdW-DF2": [5.0, 7.7, 9.4], "optB88-vdW": [2.1, 5.5, 7.6], "HSE06-D3(BJ)": [1.3, 4.9, 7.1], "ωB97M-V": [2.5, 5.8, 7.9], "spread": [3.7, 2.8, 2.3]}}}, "other_reactions": [{"equation": "O–[C₅H₁₃O₂Si]* + MoO₂Cl₂ → O–MoO₂Cl* + [C₅H₁₃O₂Si]Cl*, where the inhibitor's group is in square brackets", "doubts": ["Some of these results are doubtful; see the notes after them."], "r²SCAN+rVV10": {"reaction_energy_eV": -0.91}, "notes_on_the_results": {"doubts": ["At 400 °C its product mostly falls back.", "Other bonds changed too, or an inhibitor was pushed up, and the energies include that."]}}], "notes_on_the_results": {"doubts": ["Other bonds changed too, or an inhibitor was pushed up, and the energies include that.", "D3's coefficients for Mo switch near these structures, by a step of about 0.13 eV for each such atom, so HSE06-D3(BJ)'s values are less sure."]}}}, "comparison": {"about": "These are calculated steps on ideal slabs, and no forecast of whether or where a film grows, even where the methods agree. A rule that we built on such steps called 22 of 50 published cases of selective deposition rightly (44%), where always saying “no selectivity” gets 25. What follows comes from the same states as the rates above. The precursor's uptake is how often an empty site gains it for at least a second. Where the bound molecule stays that long, every collision is assumed to count, less any that a calculated saddle before that state turns back. Otherwise it's the collisions times the chance of its likeliest reaction that leaves its central atom there. It has a range where a product can fall back or carry that atom off, or where the whole molecule, if it ignored its neighbours, would fill most sites but leaves within a second, as the further step that uses that state up takes a second or no time. Where r²SCAN+rVV10 has a by-product leave within that second, its calculated exit is the further step, and gives no range. By our own criterion the inhibitor stays where a lone molecule takes the layer's form within 100 s at 100 Pa, and then can't return to the gas within a second. A form that loses an H to a metal, or an acidic one to a bare metallic nitride's N or a metal's adsorbed O (whose hop to the metal is assumed), stays instead unless it's over 0.2 eV uphill in free energy, with that H adsorbed or gone as H₂ at 0.1 Pa, and always where we lack the H's energy. The layer is then taken to be complete, unless heat removes one of its molecules, or takes one over the top of a scission on a metal (other than a β hydrogen's), within a second, which may only thin it, and the precursor then has no rate. Nor has it where a form that wouldn't last crosses such a top, or loses one of two fragments other than H, sooner than it returns to the gas. Otherwise, where no form stays the surface is taken to be clean, though a few molecules may still break there, and where only another form does, whose layer wasn't calculated, the precursor has no rate. A layer is full by our own cut-off on what a further molecule gains, and a missing molecule's site is as it was before the inhibitor came. Further bonds, cross-links and reactions of a molecule's leftover ligands are left out, and only a few sorts of loss were searched. A form that has given off a by-product is assumed not to return, though on a hydroxylated oxide it might, by taking a neighbouring OH's proton.", "the_inhibitor's_fate": {"W(110)": {"note": "These leave out a possible way of decomposing, which wasn't searched.", "r²SCAN+rVV10": ["stays unless it decomposes", "thins or decomposes", "thins or decomposes"], "rev-vdW-DF2": ["stays unless it decomposes", "thins or decomposes", "thins or decomposes"], "optB88-vdW": ["stays unless it decomposes", "thins or decomposes", "thins or decomposes"]}, "HfO₂": {"r²SCAN+rVV10": ["thins or decomposes", "thins or decomposes", "thins or decomposes"], "rev-vdW-DF2": ["thins or decomposes", "thins or decomposes", "thins or decomposes"], "optB88-vdW": ["thins or decomposes", "thins or decomposes", "thins or decomposes"], "HSE06-D3(BJ)": ["thins or decomposes", "thins or decomposes", "thins or decomposes"], "ωB97M-V": ["stays", "thins or decomposes", "thins or decomposes"]}}, "log10_of_the_precursor's_uptake_on_W(110)_over_that_on_HfO₂": {"without the inhibitor": {"r²SCAN+rVV10": [0.0, 0.0, 0.0], "rev-vdW-DF2": [0.0, 0.0, 0.1], "optB88-vdW": [0.0, 0.0, 0.0], "spread": [0.0, 0.0, 0.1]}}, "at_400_C": {"the inhibitor": "By r²SCAN+rVV10, on W(110) the inhibitor thins or decomposes, and on HfO₂ it thins or decomposes. On W(110) heat breaks up a better-held molecule of the layer in very roughly 10^-1 s (C₅H₁₃O₂Si* → C₃H₇* + C₂H₆O₂Si*, +1.3 eV), though its fragments may rejoin. What that leaves can differ from the calculated gap. On HfO₂ heat removes a better-held molecule of the layer in very roughly 10^-6 s (C₅H₁₃O₃Si* + H* → C₅H₁₄O₃Si, +2.2 eV). What that leaves can differ from the calculated gap.", "without the inhibitor": "By r²SCAN+rVV10, on W(110) the precursor binds by 5.2 eV and stays, and is assumed to be taken up at every collision, which is an upper limit, as any barrier on its way in is left out. On W(110) its bound state already has a bond far longer than in the gas, and so is partly reacted. On HfO₂ the precursor is taken up by reacting (O–H* + MoO₂Cl₂ → O–MoO₂Cl* + HCl), at very roughly 10^4 s⁻¹. On HfO₂ the top is approximate, so the rate is rough. Its calculated uptake is within tenfold on the two by all 3 methods. It's over 1 s⁻¹ on both by all 3 methods."}}}